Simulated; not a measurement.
{"formula": "Ti5Mn4Ir", "space_group": "P4/mmm", "property": "Bader charges", "method": {"name": "r²SCAN, with Bader's analysis of the density", "program": "our DFT code", "known_error": "In our tests on over 100 crystals, our DFT code's and VASP's mean charges of an element differed by 0.01 e in the median, and by about 0.3 e at most, in perchlorates, where our DFT code's match a calculation with all the electrons."}, "notes": ["Sites are numbered by element in the order of the structure's list, and are given only where an element's atoms differ by 0.05 e or more.", "A Bader charge is not an oxidation state: in a salt it's usually smaller, and in an alloy it also counts how the atoms share the space.", "Our own script averages the atoms' charges, and gives any maximum of the density on a bond between two like atoms of a non-metal or metalloid to those atoms.", "Electrons between the atoms, as in an electride, count as an atom's unless the density has a maximum there.", "The values leave out spin–orbit coupling.", "The remaining notes are on the crystal's structure and ground state.", "r²SCAN can give a metal moments that are too large, or that the real one lacks, and can choose the wrong order."], "caution": "The crystal's structure or ground state is in some doubt; see the notes after the results.", "structure": {"cell": {"a": 3.011, "c": 15.172}, "sites": [["Ti", "1a", 0, 0, 0], ["Ti", "2g", 0, 0, 0.2035], ["Ti", "2g", 0, 0, 0.3926], ["Mn", "2h", 0.5, 0.5, 0.0994], ["Mn", "2h", 0.5, 0.5, 0.2992], ["Ir", "1d", 0.5, 0.5, 0.5]], "relaxed_in": "r²SCAN", "starting_structure": "a calculated one from the Alexandria database"}, "values": {"mean_charges_e": {"Ti": 1.21, "Mn": -1.1, "Ir": -1.66}, "charges_of_unlike_sites_e": {"Ti1": 1.08, "Ti2": 1.14, "Ti3": 1.34, "Mn1": -1.05, "Mn2": -1.14}, "mean_basin_volumes_Å3": {"Ti": 9.9, "Mn": 16.7, "Ir": 21.1}}, "ground_state": {"method": "r²SCAN", "program": "our DFT code", "energy_above_hull_meV_per_atom": 16, "magnetic_order": "antiferromagnetic", "kind_of_order_is_decided_in_this_method": false}, "notes_on_the_results": {"notes": ["The remaining notes are on the crystal's structure and ground state.", "The magnetic order is undecided, since the lowest states are too close to rank with confidence."]}, "run_times": {"this_property": ["Our DFT code, r²SCAN single point with Bader charges (20 atoms, 338 k-points, spin-polarised): 2.1 min on 16 vCPUs (AMD EPYC)."]}}